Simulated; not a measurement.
{"formula": "GaVO4", "space_group": "C2/m", "property": "elastic stiffness", "method": {"name": "r²SCAN, from the stresses under strains of about 1% with the atoms relaxed, at 0 K", "program": "dft", "known_error": "In our tests of r²SCAN on semiconductors and insulators without moments, the bulk modulus was typically 6% from the measured one (167 crystals), and the shear modulus 4%, mostly too high (57)."}, "notes": ["The constants are the independent ones, in Voigt's notation, with x along a and y in the plane of a and b.", "The first three moduli are a polycrystal's, as Hill's means of Reuss's and Voigt's bounds, and they give the sound speeds and the Debye temperature. The hydrostatic bulk modulus is a single crystal's, in the limit of zero pressure. The minimum conductivity is Cahill's estimate of what vibrations alone would carry in the same solid fully disordered, at high temperature, and isn't the crystal's.", "An elastically stable crystal can still have unstable vibrations.", "The remaining notes are on the crystal's structure and ground state.", "In our tests on thirteen oxides of pentavalent V, the gap in r²SCAN was from 13% narrower than the measured one to 30% wider, and more often wider."], "values": {"bulk_modulus_GPa": 161, "shear_modulus_GPa": 64.4, "young_modulus_GPa": 170, "poisson_ratio": 0.32, "elastically_stable": true, "elastic_constants_GPa": {"C11": 277, "C12": 173, "C13": 102, "C22": 321, "C23": 104, "C33": 180, "C44": 58.9, "C55": 63.6, "C66": 72.8, "C15": 0.0, "C25": -3.0, "C35": 11.4, "C46": -0.8}, "density_g_per_cm3": 4.52, "hydrostatic_bulk_modulus_GPa": 151, "bulk_modulus_bounds_GPa": [151, 171], "shear_modulus_bounds_GPa": [63.1, 65.6], "universal_anisotropy_index": 0.33, "bulk_over_shear_modulus": 2.49, "young_moduli_along_x_y_z_GPa": [169, 201, 132], "linear_compressibilities_along_x_y_z_per_TPa": [1.46, 0.95, 4.23], "longitudinal_sound_speed_km_per_s": 7.38, "transverse_sound_speed_km_per_s": 3.78, "mean_sound_speed_km_per_s": 4.23, "debye_temperature_K": 561, "minimum_lattice_thermal_conductivity_W_per_m_K": 1.6}, "structure": {"cell": {"a": 12.028, "b": 3.615, "c": 6.548, "beta": 107.58}, "sites": [["Ga", "4i", 0.1991, 0, 0.3076], ["V", "4i", 0.0996, 0, 0.7348], ["O", "4i", 0.0488, 0, 0.3491], ["O", "4i", 0.1366, 0, 0.9978], ["O", "4i", 0.2557, 0, 0.6515], ["O", "4i", 0.3712, 0, 0.3046]], "relaxed_in": "r²SCAN", "starting_structure": "a calculated one from the Alexandria database"}, "ground_state": {"method": "r²SCAN", "program": "dft", "energy_above_hull_meV_per_atom": 24, "magnetic_order": "none"}, "notes_on_the_results": {"notes": ["The remaining notes are on the crystal's structure and ground state.", "The crystal lies 24 meV per atom above another structure of this formula, one built by analogy with a form of InVO₄, in space group Cmcm."]}, "run_times": {"this_property": ["r²SCAN relaxation in a fixed cell for the elastic constants, 9 runs (12 atoms, 144 k-points): from 11 s to 19 s (both of those: 6 steps) on 16 vCPUs (AMD EPYC), summing to 2.1 min."]}}